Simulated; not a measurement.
{"formula": "BaZnTe2O7", "space_group": "Ama2", "property": "doping limits", "method": {"name": "r²SCAN supercells of the charged native defects, at one k-point, corrected for their size, and set against HSE06's band edges", "program": "VASP 6.6.1, with our DFT code for the band edges and the permittivity, and pydefect 0.10.1 for the correction", "known_error": "Where two crystals' limits differed by 0.75 eV or more, the one with the lower value had reached the higher measured carrier density in 26 of 26 p-type pairs, mostly against three oxides, and 36 of 47 n-type ones, and in wide gaps the limits can be too hopeful by 0.7 eV or more."}, "notes": ["A limit is the Fermi level at which the first of these native defects costs nothing, and says nothing of whether a dopant dissolves or is shallow.", "The remaining notes are on the crystal's structure and ground state.", "The gap of an oxide of Zn, Cd, In or tetravalent Sn in r²SCAN is often half the real one."], "values": {"host_band_gap_eV": 3.57, "p_type_limit_above_valence_band_eV": 1.16, "n_type_limit_below_conduction_band_eV": null, "growth_for_these_limits": "the best for each doping"}, "structure": {"cell": {"a": 5.56, "b": 15.405, "c": 7.323}, "sites": [["Ba", "4b", 0.25, 0.2105, 0], ["Zn", "4b", 0.25, 0.1152, 0.4838], ["Te", "4b", 0.25, 0.4223, 0.7385], ["Te", "4b", 0.25, 0.4266, 0.2547], ["O", "4a", 0, 0, 0.1287], ["O", "4b", 0.25, 0.3654, 0.4985], ["O", "4b", 0.25, 0.4841, 0.9669], ["O", "8c", 0.006, 0.1443, 0.6894], ["O", "8c", 0.0061, 0.3442, 0.8092]], "relaxed_in": "r²SCAN", "starting_structure": "a measured one from the Crystallography Open Database"}, "ground_state": {"method": "r²SCAN", "program": "our DFT code", "energy_above_hull_meV_per_atom": 0, "magnetic_order": "none"}, "notes_on_the_results": {"notes": ["The limits are from vacancies of Ba, Zn, Te and O; interstitial Ba, Zn, Te and O; the antisites Ba on Zn, Ba on Te, Ba on O, Zn on Ba, Zn on Te, Zn on O, Te on Ba, Te on Zn, Te on O, O on Ba, O on Zn and O on Te. Of the sites of O, only three were calculated. Net charges are in brackets, with any spin. The elements' usual charges are no guide here, so each is taken with its electrons paired at growing charges of both signs, up to one that is too great for it, and beyond 4 only as far as its ions' full charges lead. One that involves only Ba keeps its usual charge, though. Unpaired electrons are tried where one of those states has a level for them. A listed state needn't be the defect's stable one anywhere in the gap, and at a high charge may include carriers that the host traps beside it. A defect that rebuilds its bonds in a way that wasn't calculated may cost less, which would make a limit too hopeful. The supercell has 88 atoms, and its images lie 10.2 Å apart. There, at one mean-value k-point, away from Γ, VASP relaxed 330 defect structures with PBEsol, and then, with r²SCAN, each defect's best at each charge that it held. A relaxation stops, often at its first step in the second functional, once it is predicted to gain under 4 meV more in the first or 8 meV in the second, and that gain is counted. One that runs out of steps may have up to 50 meV left. The size correction (after Kumagai and Oba) uses a static permittivity of 9.3 to 19.0 by axis.", "Aligned by the mean electrostatic potential, HSE06's valence-band top lies 0.92 eV below r²SCAN's, and its conduction-band bottom 0.29 eV above r²SCAN's, whose gap is 2.36 eV with the supercell's settings. These values leave out spin–orbit coupling, which hardly changes the ground state's gap. The chemical potentials are bounded by the crystal's competing phases, calculated in our DFT code with r²SCAN at 0 K, and by O₂ at 1000 K and 1 bar, with free energies from CODATA and the NIST-JANAF tables. Any lower form of its own formula is ignored.", "p-type limit: 1.16 eV, counted from the valence-band top into the gap. With the Fermi level there, Te on Zn (2+) costs nothing. This is in the growth that favours p-type doping most, with chemical potentials, counted from the elements at 0 K, of −5.92 eV for Ba, −2.24 eV for Zn, −1.41 eV for Te and −1.10 eV for O, in equilibrium with O₂ gas at 1000 K and 1 bar, solid Zn₃TeO₆ (structure by analogy) and solid Ba₂ZnTeO₆ from the Materials Project. The limit depends on how stable solid Zn₃TeO₆ really is, for which only a predicted structure was used.", "In that growth, with the Fermi level at the valence-band top, the formation energies, in the order in which the donors would pin it, are −2.32 eV for Te on Zn (2+), −1.97 eV for the O vacancy (2+), −2.81 eV for Te on Zn (3+, spin 1/2), −3.29 eV for Te on Zn (4+), −1.27 eV for interstitial Zn (2+), −2.51 eV for Zn on O (4+), −2.36 eV for Te on O (6+), −1.92 eV for Te on O (5+, spin 1/2), −1.52 eV for Te on O (4+), −2.24 eV for interstitial Te (6+), −0.99 eV for Zn on O (3+, spin 1/2), −1.32 eV for interstitial Te (4+), −1.17 eV for interstitial Te (5+, spin 1/2), −0.22 eV for the O vacancy (+, spin 1/2), −0.80 eV for Ba on O (4+), −0.37 eV for Te on Ba (2+), −0.10 eV for Zn on Te (2+), 0.04 eV for Te on O (3+, spin 1/2), 0.17 eV for Te on Zn (+, spin 1/2), 0.74 eV for interstitial Te (3+, spin 1/2), 0.57 eV for Zn on O (2+), 0.97 eV for Ba on O (3+, spin 1/2), 0.77 eV for Ba on Zn (2+), 1.08 eV for interstitial Ba (2+), 1.33 eV for interstitial O (2+), 1.72 eV for Te on O (2+), 1.76 eV for interstitial Te (2+), 3.57 eV for the Te vacancy (4+), 2.10 eV for Ba on O (2+), 3.92 eV for the Te vacancy (3+, spin 1/2), 2.88 eV for the Te vacancy (2+), 1.47 eV for interstitial Zn (+, spin 1/2), 1.71 eV for Zn on Te (+, spin 1/2), 1.88 eV for Te on Ba (+, spin 1/2), 2.41 eV for Ba on Zn (+, spin 1/2), 2.84 eV for the Te vacancy (+, spin 1/2), 4.49 eV for O on Zn (+, spin 1/2), 4.54 eV for Te on O (+, spin 1/2), 11.16 eV for Ba on Te (2+) and 7.18 eV for O on Ba (+, spin 1/2). Where a defect costs more at a greater charge, by these energies it never takes that charge with the Fermi level in the gap. For O on Te (2+) there is only a rough estimate from PBEsol, by which it would pin the Fermi level later. Te on Zn (2+) has 5 O at 1.96 to 2.09 Å, where Zn had 5 O at 2.01 to 2.08 Å, and lies 0.4 Å off the site.", "n-type limit: not settled, since a calculation gave no energy for O on Zn (4−), which might pin first. The structures that did settle put it at 0.24 eV or more, counted from the conduction-band bottom into the gap. With the Fermi level at that value, the Zn vacancy (4−) and the O vacancy (4−) cost nothing. This is with chemical potentials, counted from the elements at 0 K, of −5.88 eV for Ba, −2.20 eV for Zn, −1.35 eV for Te and −1.13 eV for O, in equilibrium with solid Zn₃TeO₆ (structure by analogy) and solid Ba₂ZnTeO₆ from the Materials Project. The limit depends on how stable solid Zn₃TeO₆ really is, for which only a predicted structure was used.", "In that growth, with the Fermi level at the conduction-band bottom, the formation energies, in the order in which the acceptors would pin it, are −0.94 eV for the Zn vacancy (4−), −0.94 eV for the O vacancy (4−), −0.52 eV for Zn on Te (4−), −0.24 eV for the Zn vacancy (2−), −0.15 eV for the O vacancy (2−), −0.11 eV for interstitial O (2−), −0.19 eV for interstitial O (4−), 0.13 eV for interstitial O (3−, spin 1/2), 0.23 eV for Zn on Ba (4−), 0.23 eV for the Ba vacancy (2−), 0.32 eV for Zn on Te (2−), 0.76 eV for Ba on Zn (4−), 1.07 eV for Te on Zn (4−), 1.09 eV for Ba on Te (4−), 1.62 eV for the Te vacancy (5−, spin 1/2), 1.96 eV for the Te vacancy (6−), 1.40 eV for Te on Ba (4−), 1.19 eV for Zn on Ba (3−, spin 1/2), 2.51 eV for O on Te (6−), 3.80 eV for O on Te (8−), 2.42 eV for O on Te (5−, spin 1/2), 0.97 eV for Zn on Ba (2−), 1.46 eV for Te on Zn (3−, spin 1/2), 2.37 eV for the Te vacancy (4−), 1.81 eV for Te on Ba (3−, spin 1/2), 2.54 eV for O on Te (4−), 0.72 eV for interstitial O (−, spin 1/2), 2.24 eV for the Te vacancy (3−, spin 1/2), 3.06 eV for Zn on O (4−), 3.30 eV for O on Ba (4−), 3.37 eV for interstitial Zn (4−), 1.80 eV for Ba on Zn (2−), 1.88 eV for Te on Zn (2−), 3.88 eV for Te on O (4−), 1.98 eV for Ba on Te (2−), 2.99 eV for interstitial Zn (3−, spin 1/2), 4.07 eV for interstitial Te (4−), 2.05 eV for interstitial Zn (2−), 3.40 eV for O on Ba (3−, spin 1/2), 3.47 eV for Zn on O (3−, spin 1/2), 2.40 eV for Te on Ba (2−), 2.79 eV for the Te vacancy (2−, spin 1), 2.83 eV for O on Zn (2−), 4.73 eV for interstitial Te (3−, spin 1/2), 3.32 eV for O on Te (2−), 3.65 eV for O on Ba (2−), 2.00 eV for Zn on Ba (−, spin 1/2), 2.05 eV for Zn on Te (−, spin 1/2), 2.10 eV for the Zn vacancy (−, spin 1/2), 4.41 eV for Zn on O (2−), 4.65 eV for Te on O (2−), 2.39 eV for Te on Zn (−, spin 1/2), 4.89 eV for interstitial Te (2−), 5.48 eV for Ba on O (2−), 2.88 eV for Ba on Zn (−, spin 1/2), 2.98 eV for Te on Ba (−, spin 1/2), 3.44 eV for Ba on Te (−, spin 1/2), 3.68 eV for the Ba vacancy (−, spin 1/2), 3.92 eV for O on Te (−, spin 1/2), 4.13 eV for O on Zn (−, spin 1/2), 4.49 eV for O on Ba (−, spin 1/2), 4.96 eV for the Te vacancy (−, spin 3/2), 5.22 eV for Zn on O (−, spin 1/2), 5.66 eV for Te on O (−, spin 1/2) and 5.77 eV for interstitial Te (−, spin 1/2). Where a defect costs more at a greater charge, by these energies it never takes that charge with the Fermi level in the gap. For Ba on O (4−) there is only a rough estimate from PBEsol, by which it would pin the Fermi level later. Around the Zn vacancy (4−), its 5 nearest O (at first 2.01 to 2.08 Å away) move about 0.1 Å outwards.", "HSE06 often falls short in a gap this wide. DD-RSH-CAM, a hybrid whose exact exchange follows the crystal's screening in r²SCAN, puts the band edges 5.2 eV apart, by our DFT code and without spin–orbit coupling. In oxides that is often 0.5 eV or more too wide. With its edges in place of HSE06's, the same defects would give a p-type limit of 2.34 eV. In our tests on four oxides and nitrides, published n-type limits lay within about 0.2 eV of DD-RSH-CAM's, and three p-type ones between the two hybrids'.", "The Zn vacancy (2+), the Zn vacancy (+), the O vacancy (4+), the O vacancy (3+), interstitial Zn (4+), interstitial Zn (3+), interstitial O (4+), interstitial O (+), interstitial O (3+), Ba on Zn (4+), Ba on Zn (3+), Ba on Te (4+), Ba on Te (+), Ba on Te (3+), Zn on Ba (2+), Zn on Ba (+), Zn on Te (4+), Zn on Te (3+), Te on Ba (4+), Te on Ba (3+), Te on O (8+), Te on O (7+), O on Ba (2+), O on Zn (2+), O on Te (4+) and O on Te (3+) are left out, since each doesn't hold that charge here, and takes electrons from the valence band or from distant atoms. The Zn vacancy (3−), the O vacancy (−), the O vacancy (3−), interstitial Zn (−), Ba on Zn (3−), Ba on Te (3−), Ba on O (−), Zn on Te (3−), Te on O (3−), O on Te (3−) and O on Te (7−) are left out, since each doesn't hold that charge here, and gives electrons to the conduction band or to distant atoms. Whether a defect holds a charge was tested only in PBEsol or r²SCAN, so a state that is left out might be held with the Fermi level between r²SCAN's band edge and HSE06's. One of the runs for each of the Te vacancy (4+), interstitial Te (6+), the Te vacancy (2−, spin 1), the Te vacancy (4−), the Te vacancy (6−), the O vacancy (2−), interstitial O (4−), O on Ba (2−), O on Ba (4−), O on Te (4−), O on Te (6−) and O on Te (8−) gave no usable energy, so a cheaper form may have been missed. A hole or an electron in a wide orbital that is made of a band's own states is taken to move with that band's edge from r²SCAN to HSE06. The formation energies above include that change, which is 3.67 eV for Ba on Te (2+), 0.92 eV for O on Ba (+, spin 1/2) and 0.92 eV for the Ba vacancy (−, spin 1/2)."]}, "run_times": {"this_property": ["Our DFT code, r²SCAN single point (22 atoms, 36 k-points): 19 s on 4 vCPUs (AMD EPYC).", "Our DFT code, HSE06 single point with band energies (22 atoms, 36 k-points, bands at 2 k-points): 2.7 min on 16 vCPUs (AMD EPYC).", "Our DFT code, r²SCAN single point with band energies (22 atoms, 64 k-points, bands at 4 k-points): 25 s on 4 vCPUs (AMD EPYC).", "Our DFT code, r²SCAN DFPT Γ-point phonons, permittivity and Born charges with their ground state (22 atoms, 48 k-points, further k-points of its own for the field's response): 2.1 min on 16 vCPUs (AMD EPYC).", "pydefect, finite-size charge corrections, 421 runs: 2 to 4 s each on 4 vCPUs, summing to 18 min.", "Our DFT code, r²SCAN DFPT permittivity and Born charges with their ground state (22 atoms, 48 k-points, further k-points of its own for the field's response): 41 s on 16 vCPUs (AMD EPYC).", "Our DFT code, RPA@r²SCAN dielectric matrix at one q-point with its ground state (22 atoms, 4 k-points, 1,308 empty bands, 150 eV screening cutoff): 50 s on 16 vCPUs (AMD EPYC).", "Our DFT code, DD-RSH-CAM single point (22 atoms, 36 k-points): 2.1 min on 16 vCPUs (AMD EPYC).", "Our DFT code, DD-RSH-CAM's screened stand-in single point with band energies (22 atoms, 36 k-points, bands at 2 k-points): 2.7 min on 16 vCPUs (AMD EPYC).", "Its runs, timed or not, include those on the perfect crystal, and any on an element, but not those behind its hull of competing phases."]}}